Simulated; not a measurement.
{"formula": "C20H40CuN6O8", "space_group": "P-1", "property": "relaxed structure and formation energy", "method": {"name": "r²SCAN+rVV10", "program": "dft", "known_error": "On molecular and organic crystals with hydrogen in our tests, none with a Hubbard U, it put 14 formation energies 0.1 eV per atom below their measured enthalpies, and made volumes 5% too small, on average. Its competing phases and elements may have used any of our builds. Put on one zero, their energies agreed within 0.13 meV per atom in nine of ten, but about one magnetic run in fifty ended in another state."}, "notes": ["The hull is built from a list of measured and predicted phases of these elements, in the same method. Most of those were relaxed by a learned potential and then loosely by DFT, which in a few left the potential's cell as it was.", "In our tests the cohesive energies of 22 transition metals missed by 0.4 eV per atom on average, and a compound carries its elements' errors in proportion.", "The formation energy leaves out zero-point energy, which matters with so much hydrogen, and in our tests those of compounds rich in N–H bonds lay 0.06 to 0.19 eV per atom below their measured enthalpies.", "The cohesive energy is relative to free atoms, and not to free molecules.", "An organic compound can lie far above the hull and still keep, since its bonds change only over high barriers.", "The groups are judged by their atoms' distances, and leave out bonds to metals.", "A label such as N1 counts that element's sites, in the structure's order.", "The formation energy is relative to N₂ molecules, H₂ molecules, fcc Cu, graphite and O₂ molecules.", "Our list of phases has no other structure of this formula, so none was compared.", "r²SCAN binds monovalent Cu in oxides too weakly against divalent Cu and the metal, by about 0.1 eV for each Cu atom in our test against measurement. So it makes Cu₂O unstable against CuO and Cu, though the real one is stable.", "Without a U, the gap in r²SCAN+rVV10 of a compound with moments on an open d shell can be several times too narrow.", "r²SCAN+rVV10 can choose the wrong magnetic order, or give one to a crystal that really has none."], "caution": "Some of these results are doubtful; see the notes after them.", "structure": {"cell": {"a": 6.025, "b": 8.441, "c": 13.17, "alpha": 73.23, "beta": 83.9, "gamma": 70.43}, "sites": [["N", "2i", 0.0393, 0.2339, 0.9839], ["N", "2i", 0.3339, 0.8596, 0.0503], ["N", "2i", 0.4836, 0.3056, 0.6253], ["H", "2i", -0.0552, 0.8569, 0.4345], ["H", "2i", 0.0684, 0.9147, 0.8006], ["H", "2i", 0.0982, 0.5383, 0.7651], ["H", "2i", 0.129, 0.2286, 0.047], ["H", "2i", 0.1259, 0.2718, 0.9143], ["H", "2i", 0.1181, 0.8016, 0.6124], ["H", "2i", 0.1936, 0.503, 0.0526], ["H", "2i", 0.2019, 0.3878, 0.5258], ["H", "2i", 0.2719, 0.3803, 0.7234], ["H", "2i", 0.2094, 0.7846, 0.2879], ["H", "2i", 0.2817, 0.9725, 0.815], ["H", "2i", 0.2741, 0.6534, 0.942], ["H", "2i", 0.2569, 0.6627, 0.1721], ["H", "2i", 0.2387, 0.4164, 0.3348], ["H", "2i", 0.2876, 0.0977, 0.401], ["H", "2i", 0.3808, 0.9073, 0.1047], ["H", "2i", 0.4457, 0.8694, 0.9866], ["H", "2i", 0.4296, 0.9525, 0.6587], ["H", "2i", 0.5222, 0.5873, 0.103], ["H", "2i", 0.4789, 0.6332, 0.7252], ["Cu", "1a", 0, 0, 0], ["C", "2i", 0.1331, 0.8026, 0.4475], ["C", "2i", 0.1982, 0.6373, 0.0221], ["C", "2i", 0.2293, 0.7739, 0.5449], ["C", "2i", 0.2833, 0.1647, 0.2316], ["C", "2i", 0.2826, 0.7616, 0.3645], ["C", "2i", 0.3413, 0.6761, 0.0941], ["C", "2i", 0.3926, 0.3315, 0.5315], ["C", "2i", 0.3953, 0.1448, 0.3346], ["C", "2i", 0.414, 0.3188, 0.3414], ["C", "2i", 0.4732, 0.7063, 0.5565], ["O", "2i", 0.0639, 0.2385, 0.2216], ["O", "2i", 0.1089, 0.011, 0.812], ["O", "2i", 0.1518, 0.4121, 0.7775], ["O", "2i", 0.4162, 0.1079, 0.1599]], "relaxed_in": "r²SCAN+rVV10", "before_relaxation": {"source": "a measured one from the Crystallography Open Database", "space_group": "P-1", "cell": {"a": 6.262, "b": 8.566, "c": 13.355, "alpha": 75.27, "beta": 83.81, "gamma": 70.86}, "sites": [["N", "2i", 0.0413, 0.2274, 0.9889], ["N", "2i", 0.3187, 0.8628, 0.045], ["N", "2i", 0.4706, 0.3099, 0.6236], ["H", "2i", 0.0037, 0.8397, 0.4394], ["H", "2i", 0.0578, 0.9469, 0.7912], ["H", "2i", 0.1086, 0.5274, 0.7809], ["H", "2i", 0.1147, 0.2242, 0.0459], ["H", "2i", 0.127, 0.254, 0.9306], ["H", "2i", 0.1538, 0.8008, 0.5995], ["H", "2i", 0.1706, 0.5291, 0.0458], ["H", "2i", 0.2289, 0.3749, 0.5242], ["H", "2i", 0.2363, 0.3948, 0.7368], ["H", "2i", 0.2433, 0.7702, 0.3038], ["H", "2i", 0.243, 0.9916, 0.8084], ["H", "2i", 0.2558, 0.648, 0.947], ["H", "2i", 0.2598, 0.6688, 0.1579], ["H", "2i", 0.264, 0.3978, 0.3392], ["H", "2i", 0.295, 0.1083, 0.389], ["H", "2i", 0.359, 0.9031, 0.0953], ["H", "2i", 0.4187, 0.8703, 0.9896], ["H", "2i", 0.4552, 0.9392, 0.6613], ["H", "2i", 0.4808, 0.6072, 0.087], ["H", "2i", 0.4887, 0.6473, 0.714], ["Cu", "1a", 0, 0, 0], ["C", "2i", 0.1624, 0.7955, 0.4487], ["C", "2i", 0.1837, 0.6442, 0.0169], ["C", "2i", 0.2511, 0.7729, 0.5426], ["C", "2i", 0.2967, 0.1638, 0.229], ["C", "2i", 0.3063, 0.7533, 0.3688], ["C", "2i", 0.3233, 0.6842, 0.0862], ["C", "2i", 0.3882, 0.3301, 0.5313], ["C", "2i", 0.3937, 0.1478, 0.3321], ["C", "2i", 0.4154, 0.3114, 0.3436], ["C", "2i", 0.4821, 0.7094, 0.5543], ["O", "2i", 0.0879, 0.231, 0.2193], ["O", "2i", 0.1016, 0.0157, 0.812], ["O", "2i", 0.177, 0.4227, 0.7917], ["O", "2i", 0.428, 0.104, 0.161]]}}, "values": {"formation_energy_eV_per_atom": -0.376, "energy_above_hull_meV_per_atom": 113, "cohesive_energy_eV_per_atom": 4.42, "band_gap_eV": 1.81, "gap_is_direct": false, "least_direct_gap_eV": 2.05, "density_g_per_cm3": 1.53, "volume_Å3_per_atom": 8.06, "magnetic_order": "ferromagnetic", "kind_of_order_is_decided_in_this_method": false, "net_moment_μB_per_formula_unit": 1.0, "covalent_groups_of_non_metals_per_formula_unit": {"C2H8N2": 2, "C8H8NO2": 2, "H2O": 4}, "dimensions_of_bonding": 0, "is_polar": false, "nearest_neighbours_Å": {"H–O": 0.97, "N–H": 1.02, "H–C": 1.08, "C–O": 1.26, "N–C": 1.34, "C–C": 1.39, "N–Cu": 2.01}, "neighbours": {"N1 and N2": "2 H at 1.02 to 1.03 Å (109 to 110° apart), 1 C at 1.47 to 1.48 Å and 1 Cu at 2.01 to 2.03 Å (C–N–Cu 107°)", "N3": "2 C at 1.34 Å (118° apart)", "H1, H6, H7, H8, H10, H12, H13, H14, H15, H18, H19 and H20": "1 C at 1.08 to 1.10 Å", "H2 and H3": "1 O at 0.97 to 0.98 Å, facing 1 O at 1.83 to 1.86 Å (O–H···O 162 to 169°)", "H4, H16 and H17": "1 N at 1.02 Å, facing 1 O at 2.00 to 2.18 Å (N–H···O 153 to 163°)", "H5": "1 N at 1.03 Å, facing 1 O at 1.87 Å (N–H···O 155°)", "H9": "1 O at 0.99 Å, facing 1 N at 1.81 Å (O–H···N 175°)", "H11": "1 O at 0.98 Å, facing 1 O at 1.75 Å (O–H···O 172°)", "Cu": "4 N (2 at 2.01 and 2 at 2.03 Å) and 2 O at 2.48 Å [CuN₄O₂ octahedron, uneven bonds, angles 85 to 95°]", "C1 and C3": "1 H at 1.08 to 1.09 Å and 2 C at 1.39 Å (C–C–C 119°)", "C2 and C6": "2 H at 1.09 to 1.10 Å (108 to 109° apart), 1 N at 1.47 to 1.48 Å and 1 C at 1.51 Å (N–C–C 107 to 108°)", "C4": "2 O at 1.26 and 1.27 Å (124° apart) and 1 C at 1.52 Å", "C5 and C7": "1 H at 1.08 to 1.09 Å, 1 N at 1.34 Å and 1 C at 1.39 Å (N–C–C 123 to 124°)", "C8 and C9": "2 H at 1.09 to 1.10 Å (108° apart) and 2 C at 1.50 to 1.54 Å (C–C–C 110 to 112°)", "C10": "3 C (2 at 1.39 and 1 at 1.50 Å)", "O1 and O4": "1 C at 1.26 to 1.27 Å", "O2": "2 H at 0.98 Å (106° apart) and 1 Cu at 2.48 Å", "O3": "2 H at 0.97 and 0.99 Å (109° apart)"}, "lowest_mixture_of_other_formulas": [{"formula": "NH3·H2O", "space_group": "Pbca", "share_of_atoms": 0.56, "formation_energy_eV_per_atom": -0.675}, {"formula": "C", "share_of_atoms": 0.247}, {"formula": "CH4", "space_group": "I-43m", "share_of_atoms": 0.1, "formation_energy_eV_per_atom": -0.258, "structure_is_from": "the Materials Project"}, {"formula": "H2O", "space_group": "R-3", "share_of_atoms": 0.08, "formation_energy_eV_per_atom": -1.067, "structure_is_from": "the Materials Project"}, {"formula": "Cu", "share_of_atoms": 0.013}], "energy_above_that_mixture_meV_per_atom": 113}, "measured": ["Measured at 153 K: a = 6.262 Å, b = 8.566 Å, c = 13.355 Å, α = 75.27°, β = 83.81° and γ = 70.86° (Moncol et al., Acta Crystallographica E, 2008; COD 2217935). The relaxed volume is 7.7% smaller. In the measured cell, the relaxed fractional coordinates put the farthest atom 0.36 Å from its measured place."], "notes_on_the_results": {"notes": ["DFT reaches this structure both by itself and after a learned potential has taken the relaxation's first steps. No distortion of lower symmetry was looked for, except any that an order of spins or orbitals brings, so the crystal may be unstable against one.", "Another state ties with parallel spins, which are shown by convention.", "The lowest orders that were compared lie within 1 meV per magnetic atom of each other, so in this method the crystal would order only below about 10 K, if at all, unless other pairs of spins couple more strongly.", "Its volume ends 8% smaller than in the measured structure from which it began. The calculation leaves out thermal and zero-point expansion.", "The strongest bonds, judged by their lengths, form separate CuC₄O₂N₄H₂₀, C₈H₈O₂N and H₂O groups, and the shortest contact between those is H–O at 1.75 Å. Between atoms other than H it is O–O at 2.72 Å.", "The magnetic order is undecided, since the lowest states are too close to rank with confidence.", "The gap depends on the order: in r²SCAN+rVV10 and on the same k-points, another state, with opposed spins and no net moment, has a gap that is 0.09 eV wider.", "The band gap runs from the top of the valence bands at Γ in the majority spin to the bottom of the conduction bands at the zone-boundary point k = (0.5, 0.5, 0) in the other. The least direct gap within one spin lies at the zone-boundary point k = (0.5, 0.5, 0.5). Here k is in the reciprocal axes of the conventional cell."]}, "run_times": {"relaxation_and_ground_state": ["The learned potential PET-MAD, first guess at the structure, which DFT may not use (75 atoms): 46 s on 4 vCPUs (AMD EPYC).", "r²SCAN+rVV10 single point, 16 runs: from 8 s (75 atoms, 12 k-points, light settings) to 27 s (150 atoms, 9 k-points, spin-polarised, light settings) on 16 vCPUs (AMD EPYC), summing to 4.5 min.", "r²SCAN+rVV10 relaxation, 6 runs (spin-polarised): from 51 s (75 atoms, 12 k-points, 12 steps) to 1.7 min (150 atoms, 45 k-points, 2 steps) on 16 vCPUs (AMD EPYC), summing to 7.4 min.", "r²SCAN+rVV10 single point with band energies, 2 runs (75 atoms, 90 k-points, spin-polarised): 80 s (bands at 51 k-points) and 84 s (bands at 111 k-points) on 16 vCPUs (AMD EPYC).", "Together these used 4.0 vCPU-hours."]}}